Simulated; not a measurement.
{"formula": "Pt2InSe3", "space_group": "P-3m1", "property": "band gap", "method": {"name": "HSE06, without phonons or spin–orbit coupling, but for the values that name the coupling", "program": "dft", "known_error": "In our tests HSE06 closed several narrow gaps, of up to 0.3 eV, and an optical one of 0.75 eV. A zero can also be false where the real crystal has a lower symmetry."}, "notes": ["The calculation keeps the crystal's symmetry, so it could miss a gap that needs orbitals or charges to order, or atoms to pair."], "structure": {"cell": {"a": 7.531, "c": 5.299}, "sites": [["Pt", "1a", 0, 0, 0], ["Pt", "3e", 0.5, 0, 0], ["In", "2d", "1/3", "2/3", 0.3423], ["Se", "6i", 0.1715, 0.8285, 0.7626]], "relaxed_in": "r²SCAN", "starting_structure": "a calculated one, made by putting other elements into a structure from the Materials Project or the Crystallography Open Database and relaxing it with the learned potential PET-OMat"}, "values": {"band_gap_eV": 0.0, "band_gap_with_spin_orbit_eV": 0.0}, "ground_state": {"method": "r²SCAN", "program": "dft", "energy_above_hull_meV_per_atom": 13, "band_gap_eV": 0.0, "band_gap_with_spin_orbit_eV": 0.0, "magnetic_order": "none"}, "notes_on_the_results": {"notes": ["When HSE06 is made self-consistent with spin–orbit coupling, there is still no gap."]}, "run_times": {"this_property": ["HSE06 single point with band energies (12 atoms, 60 k-points, bands at 8 k-points): 2.9 min on 16 vCPUs (AMD EPYC).", "HSE06 single point (12 atoms, 60 k-points): 47 s on 16 vCPUs (AMD EPYC).", "r²SCAN+SOC single point with band energies (12 atoms, 144 k-points, with a search for the band edges over many further k-points): 24 s on 16 vCPUs (AMD EPYC).", "HSE06+SOC single point with band energies (12 atoms, 60 k-points, bands at 3 k-points): 3.6 min on 32 vCPUs (AMD EPYC).", "Together these used 3.0 vCPU-hours."]}}